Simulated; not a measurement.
{"formula": "CaAg2Sn3", "space_group": "Immm", "property": "Bader charges", "method": {"name": "r²SCAN, with Bader's analysis of the density", "program": "our DFT code", "known_error": "In our tests on over 100 crystals, our DFT code's and VASP's mean charges of an element differed by 0.01 e in the median, and by about 0.3 e at most, in perchlorates, where our DFT code's match a calculation with all the electrons."}, "notes": ["Sites are numbered by element in the order of the structure's list, and are given only where an element's atoms differ by 0.05 e or more.", "A Bader charge is not an oxidation state: in a salt it's usually smaller, and in an alloy it also counts how the atoms share the space.", "Our own script averages the atoms' charges, and gives any maximum of the density on a bond between two like atoms of a non-metal or metalloid to those atoms.", "Electrons between the atoms, as in an electride, count as an atom's unless the density has a maximum there.", "The values leave out spin–orbit coupling.", "The remaining notes are on the crystal's structure and ground state.", "r²SCAN puts grey tin, the reference for Sn, about 0.1 eV per atom too far below white tin, the metal (against the real difference in Mehl et al., arXiv:2010.07168). So a metal's formation energy can be about 0.1 eV too high for each Sn atom, as our fit to measured intermetallics also finds, with a wide scatter. That changes its energy above the hull only where elemental Sn is a competing phase."], "values": {"mean_charges_e": {"Ca": 1.39, "Ag": -0.54, "Sn": -0.11}, "charges_of_unlike_sites_e": {"Ag1": -0.74, "Ag2": -0.34, "Sn1": 0.02, "Sn2": -0.17}, "mean_basin_volumes_Å3": {"Ca": 14.8, "Ag": 23.7, "Sn": 28.1}}, "structure": {"cell": {"a": 4.568, "b": 8.916, "c": 14.403}, "sites": [["Ca", "4i", 0, 0, 0.3696], ["Ag", "4g", 0, 0.3464, 0], ["Ag", "4j", 0.5, 0, 0.1921], ["Sn", "4h", 0, 0.3387, 0.5], ["Sn", "8l", 0, 0.215, 0.1789]], "relaxed_in": "r²SCAN", "starting_structure": "a calculated one from the Alexandria database"}, "ground_state": {"method": "r²SCAN", "program": "our DFT code", "energy_above_hull_meV_per_atom": 111, "magnetic_order": "none"}, "run_times": {"this_property": ["Our DFT code, r²SCAN single point with Bader charges (12 atoms, 324 k-points): 10 s on 16 vCPUs (AMD EPYC)."]}}